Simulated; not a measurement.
{"material": "RhGe on InGaAs₂(001)", "family": "semiconductors under one contact", "design": {"semiconductor": "InGaAs2", "face": "(001)", "contact": "RhGe"}, "name": "RhGe on InGaAs₂(001)", "semiconductor": "InGaAs2", "semiconductor_face": "(001)", "contact": "RhGe", "contact_structure": "MnP type", "contact_space_group": "Pnma", "spin": "none, so any magnetic order is left out", "terminating_element": null, "segregated_element": null, "method": "Periodic cells of alternating semiconductor and contact, each with two interfaces and its own orientation of the contact, which takes the strain. The learned potential PET-MAD chose each cell's endings and arrangement. Our DFT code then relaxed all but the semiconductor's middle in r²SCAN (PAW, 480 eV). A barrier joins r²SCAN's Fermi level to the bulk's HSE06 band edges through the electrostatic potential in that middle, with spin–orbit coupling in the valence edge. It and the interface energy are means of the cell's two interfaces. The interface energy is against the bulk semiconductor and the strained contact, whose strain energy is the learned potential's, at the chemical potentials given, which are in the middle of any range that is left free, and against the pure element for any added atoms. That with no reservoir has each cell at the potentials that favour it least, of those that the two crystals allow with the difference between the two mixed elements held as given. A relaxation has settled once its forces are under 0.12 eV/Å and the next step promises under 0.03 eV, or once they are under 0.35 eV/Å and two steps have gained under 0.03 eV.", "check_against_measurements": {"summary": "The calculated electron barriers were compared with 84 published values, for cleanly laid metals and a few silicides on 16 semiconductors, and their difference between two semiconductors under one contact was 0.42 eV off (root mean square), or 0.38 eV without two partly finished cases. Diamond, SiC, GaN and ZnO were then set aside, as their barriers had been 0.6 to 1.2 eV off in separate checks of changing the contact, and on the other eleven it was 0.30 eV off, against 0.58 eV for predicting none, with barriers that were 0.16 eV too low on average, and nearly 0.4 eV on ZnS, ZnTe and CdTe. The difference between two contacts on one III–V crystal was worse than predicting none, and so was that between two nitrides or other such compounds on Si or Ge. On Ge, counting a later comparison, six of the seven contacts that were calculated under 0.35 eV measure 0.49 to 0.60. The ordered alloys, InAs, GaSb, AlSb, AlP, BP, BAs, BeTe, CdSe, the polar faces of CdS, compound contacts on any of these but Si and Ge, hole barriers, interface energies and the effect of changing the face are unchecked.", "properties": {"electron barrier": {"bar": "missed, with an error in a change of 0.42 eV, against a bar of 0.40 and 1.50 for predicting no change, once two partly finished cases are counted", "least_change_taken_as_resolved": "0.45 eV"}}, "failed": {"a barrier's change between two contacts on one III–V crystal": "an error in a change of 0.22 eV, against a bar of 0.40 and 0.17 for predicting no change", "a barrier's change between two nitrides or other such compounds on Si or Ge": "an error in a change of 0.36 eV, against a bar of 0.40 and 0.26 for predicting no change"}}, "notes": ["arsenic's chemical potential is against its layers as r²SCAN relaxed them, which lie much further apart than in grey arsenic", "every interface is clean and at 0 K; the search lets the outer 3 to 4 Å of each crystal mix, which for a reactive metal can take up most or all of the contact, as that may be only 11 Å thick", "the search is short and can miss the lowest arrangement, and the barriers have no image lowering or band bending", "the k-mesh is shifted to leave out the zone's centre, so states at a band's very edge aren't sampled; a negative barrier means that the Fermi level lies in the band, and its size is rough", "VASP supplied the band edges' small steps from the k-mesh to the true extrema, and the spin–orbit shift", "the two mixed elements' chemical potentials differ as the energies of formation of InAs and GaAs do, or as nearly as the contact allows", "InGaAs₂ is an ordered crystal, which stands for the alloy with equal parts"], "caution": "Some of these results are doubtful; see the notes after them.", "electron_barrier_eV": 0.06, "hole_barrier_eV": 0.46, "hse06_band_gap_eV": 0.52, "interface_energy_J_per_m2": 0.95, "interface_energy_with_no_reservoir_J_per_m2": 1.37, "values_are": "means over the cells", "cells_without_a_result": 0, "barrier_standard_error_eV": 0.07, "barrier_standard_error_is": "from the 0.14 eV by which such a contact's cells usually scatter", "chemical_potentials_against_the_elements_eV": {"In": -0.36, "Ga": -0.49, "As": -0.36, "Rh": -0.56, "Ge": -0.56}, "cells": [{"contact_face": "(100)", "contact_strains_percent": [2.2, -1.2], "area_angstrom2": 86.3, "formula": "As40Ga20Ge35In20Rh41", "electron_barrier_eV": 0.08, "hole_barrier_eV": 0.44, "interface_energy_J_per_m2": 0.99, "depth_of_the_deepest_atom_whose_bonding_differs_from_the_bulks_angstrom": 4.3, "k_mesh": [4, 4, 1], "largest_force_eV_per_angstrom": 0.089, "relaxation_settled": true, "thickest_mixed_layer_angstrom": 1.3, "contact_atoms": 76, "contact_atoms_over_3.6_angstrom_from_the_semiconductors": 47, "structure_from_the_learned_potential": {"lattice_angstrom": [[4.154, 8.308, 0.0], [-8.308, 4.154, 0.0], [5.546, 1.64, 36.512]], "species": ["Ge", "Ge", "Ge", "Ge", "Ge", "Ge", "Ge", "Ge", "Rh", "Rh", "Rh", "Rh", "Rh", "Rh", "Rh", "Rh", "Ge", "As", "As", "Ge", "As", "As", "As", "In", "In", "In", "In", "In", "As", "As", "As", "As", "As", "Ga", "Ga", "Ga", "Ga", "Ga", "As", "As", "As", "As", "As", "In", "In", "In", "In", "In", "As", "As", "As", "As", "As", "Ga", "Ga", "Ga", "Ga", "Ga", "As", "As", "As", "As", "As", "In", "In", "In", "In", "In", "As", "As", "As", "As", "As", "Ga", "Ga", "Ga", "Ga", "Ga", "As", "As", "As", "As", "As", "In", "In", "In", "In", "In", "As", "As", "As", "Rh", "Ga", "As", "Ga", "Ga", "Ga", "Ge", "Ga", "As", "Rh", "Rh", "Rh", "Rh", "Rh", "Rh", "Rh", "Rh", "Ge", "Ge", "Ge", "Ge", "Ge", "Ge", "Ge", "Ge", "Rh", "Rh", "Rh", "Rh", "Rh", "Rh", "Rh", "Rh", "Ge", "Ge", "Ge", "Ge", "Ge", "Ge", "Ge", "Ge", "Rh", "Rh", "Rh", "Rh", "Rh", "Rh", "Rh", "Rh", "Ge", "Ge", "Ge", "Ge", "Ge", "Ge", "Ge", "Ge", "Rh", "Rh", "Rh", "Rh", "Rh", "Rh", "Rh", "Rh"], "cartesian_positions_angstrom": [[1.058, 3.82, -15.248], [-0.945, 10.127, -15.14], [-2.01, 2.846, -15.175], [-4.083, 9.089, -15.162], [-4.66, 5.452, -14.632], [1.673, 7.423, -14.62], [-1.52, 6.545, -14.539], [-7.724, 4.411, -14.513], [-0.726, 4.36, -13.45], [-1.533, 1.092, -13.495], [-3.732, 7.381, -13.378], [2.281, 5.165, -13.563], [-6.612, 6.391, -13.397], [-3.833, 3.167, -13.355], [-0.228, 8.513, -13.389], [-2.732, 10.46, -13.212], [0.363, 6.269, -12.452], [-2.783, 5.16, -12.395], [3.408, 7.163, -12.451], [-5.837, 4.19, -12.384], [-2.136, 8.463, -11.869], [-5.487, 7.831, -11.728], [-3.187, 1.5, -11.734], [-0.439, 2.587, -11.5], [2.093, 6.139, -10.241], [-2.078, 6.321, -10.081], [-2.073, 10.674, -10.145], [-6.074, 5.657, -9.992], [-3.925, 2.118, -8.843], [-0.105, 2.083, -8.851], [0.045, 6.248, -8.584], [-4.171, 10.368, -8.621], [-4.078, 6.198, -8.449], [-4.124, 4.019, -7.251], [-4.152, 8.33, -7.195], [-0.076, 0.013, -7.328], [0.011, 4.104, -7.337], [-0.006, 8.448, -7.353], [-6.265, 4.16, -5.955], [2.052, 4.149, -5.919], [2.042, 8.328, -5.935], [-2.038, 4.126, -5.917], [-2.043, 8.318, -5.92], [-2.077, 10.385, -4.323], [-6.231, 6.231, -4.323], [2.077, 6.231, -4.323], [-2.077, 2.077, -4.323], [-2.077, 6.231, -4.323], [-4.154, 2.077, -2.726], [-4.154, 6.231, -2.726], [-4.154, 10.385, -2.726], [0.0, 2.077, -2.726], [0.0, 6.231, -2.726], [-4.154, 4.154, -1.363], [-4.154, 8.308, -1.363], [0.0, 0.0, -1.363], [0.0, 4.154, -1.363], [0.0, 8.308, -1.363], [-6.231, 4.154, 0.0], [2.077, 4.154, 0.0], [2.077, 8.308, 0.0], [-2.077, 4.154, 0.0], [-2.077, 8.308, 0.0], [-2.077, 10.385, 1.597], [-6.231, 6.231, 1.597], [2.077, 6.231, 1.597], [-2.077, 2.077, 1.597], [-2.077, 6.231, 1.597], [-4.154, 2.077, 3.195], [-4.154, 6.231, 3.195], [-4.154, 10.385, 3.195], [0.0, 2.077, 3.195], [0.0, 6.231, 3.195], [-4.154, 4.154, 4.557], [-4.154, 8.308, 4.557], [0.0, 0.0, 4.557], [0.0, 4.154, 4.557], [0.0, 8.308, 4.557], [-6.235, 4.235, 5.904], [2.073, 4.195, 5.919], [2.073, 8.252, 6.011], [-2.082, 4.114, 5.95], [-2.061, 8.176, 5.932], [-2.139, 10.359, 7.288], [-1.353, 2.046, 7.443], [-6.688, 6.305, 7.507], [1.548, 6.178, 7.607], [-1.828, 6.133, 7.611], [-4.334, 6.659, 8.926], [-4.164, 10.707, 8.996], [-4.503, 3.204, 9.094], [-0.15, 5.701, 9.578], [0.524, 3.391, 9.934], [-2.337, 2.347, 9.97], [-5.092, 8.692, 10.017], [-1.711, 9.643, 10.158], [-5.432, 4.933, 10.617], [-2.236, 5.963, 10.724], [4.137, 8.227, 10.724], [0.954, 7.265, 10.898], [-1.415, 3.811, 11.656], [-4.272, 6.887, 11.634], [-3.642, 9.968, 11.676], [-4.402, 2.705, 11.719], [-1.216, 7.901, 11.74], [2.12, 9.14, 11.765], [1.004, 1.834, 11.767], [1.598, 4.932, 11.797], [-6.544, 3.618, 12.794], [-3.496, 4.697, 12.835], [2.774, 6.825, 12.89], [-0.393, 5.745, 12.947], [-3.025, 8.361, 13.438], [-6.082, 7.363, 13.464], [0.168, 9.339, 13.488], [-0.821, 2.181, 13.517], [-4.064, 6.389, 14.531], [-3.674, 10.602, 14.546], [-4.743, 3.29, 14.549], [-1.664, 4.348, 14.57], [-7.092, 5.344, 14.582], [2.253, 8.501, 14.589], [-1.005, 7.423, 14.588], [1.495, 5.435, 14.62], [-2.708, 2.383, 15.689], [-1.669, 9.65, 15.677], [0.429, 3.451, 15.691], [-4.78, 8.636, 15.673], [4.086, 8.121, 16.292], [0.917, 7.13, 16.309], [-5.288, 4.955, 16.29], [-2.214, 6.009, 16.309], [2.062, 9.056, 17.42], [-1.157, 7.972, 17.403], [0.998, 1.78, 17.414], [-4.254, 6.936, 17.373], [-1.428, 3.793, 17.42], [-4.565, 2.729, 17.384], [1.692, 4.866, 17.418], [-3.525, 10.038, 17.383], [-3.466, 4.695, 18.503], [-6.599, 3.694, 18.503], [-0.362, 5.759, 18.496], [2.75, 6.833, 18.502], [-0.848, 2.148, 19.149], [0.166, 9.347, 19.123], [-6.064, 7.343, 19.133], [-3.008, 8.367, 19.101], [2.239, 8.505, 20.262], [-1.008, 7.393, 20.222], [-7.121, 5.379, 20.256], [-4.023, 6.38, 20.2], [-1.59, 4.367, 20.307], [-4.743, 3.284, 20.163], [1.494, 5.422, 20.243], [-3.737, 10.608, 20.219]]}, "structure_relaxed_in_r2scan": {"lattice_angstrom": [[4.154, 8.308, 0.0], [-8.308, 4.154, 0.0], [5.537, 1.614, 36.481]], "species": ["Ge", "Ge", "Ge", "Ge", "Ge", "Ge", "Ge", "Ge", "Rh", "Rh", "Rh", "Rh", "Rh", "Rh", "Rh", "Rh", "Ge", "As", "As", "Ge", "As", "As", "As", "In", "In", "In", "In", "In", "As", "As", "As", "As", "As", "Ga", "Ga", "Ga", "Ga", "Ga", "As", "As", "As", "As", "As", "In", "In", "In", "In", "In", "As", "As", "As", "As", "As", "Ga", "Ga", "Ga", "Ga", "Ga", "As", "As", "As", "As", "As", "In", "In", "In", "In", "In", "As", "As", "As", "As", "As", "Ga", "Ga", "Ga", "Ga", "Ga", "As", "As", "As", "As", "As", "In", "In", "In", "In", "In", "As", "As", "As", "Rh", "Ga", "As", "Ga", "Ga", "Ga", "Ge", "Ga", "As", "Rh", "Rh", "Rh", "Rh", "Rh", "Rh", "Rh", "Rh", "Ge", "Ge", "Ge", "Ge", "Ge", "Ge", "Ge", "Ge", "Rh", "Rh", "Rh", "Rh", "Rh", "Rh", "Rh", "Rh", "Ge", "Ge", "Ge", "Ge", "Ge", "Ge", "Ge", "Ge", "Rh", "Rh", "Rh", "Rh", "Rh", "Rh", "Rh", "Rh", "Ge", "Ge", "Ge", "Ge", "Ge", "Ge", "Ge", "Ge", "Rh", "Rh", "Rh", "Rh", "Rh", "Rh", "Rh", "Rh"], "cartesian_positions_angstrom": [[1.064, 3.845, -15.24], [-0.943, 10.144, -15.19], [-1.99, 2.849, -15.208], [-4.097, 9.078, -15.192], [-4.624, 5.434, -14.591], [1.674, 7.435, -14.603], [-1.524, 6.55, -14.552], [-7.724, 4.463, -14.547], [-0.763, 4.345, -13.442], [-1.505, 1.118, -13.488], [-3.729, 7.404, -13.354], [2.304, 5.15, -13.522], [-6.596, 6.391, -13.362], [-3.799, 3.144, -13.338], [-0.241, 8.54, -13.407], [-2.715, 10.406, -13.225], [0.327, 6.25, -12.443], [-2.788, 5.161, -12.358], [3.443, 7.184, -12.46], [-5.838, 4.15, -12.403], [-2.111, 8.433, -11.863], [-5.465, 7.84, -11.68], [-3.176, 1.421, -11.724], [-0.418, 2.598, -11.502], [2.103, 6.22, -10.29], [-2.085, 6.31, -10.053], [-2.024, 10.712, -10.143], [-6.09, 5.622, -10.022], [-3.899, 2.128, -8.797], [-0.113, 2.071, -8.849], [0.064, 6.242, -8.585], [-4.16, 10.372, -8.635], [-4.104, 6.18, -8.44], [-4.143, 4.013, -7.219], [-4.167, 8.323, -7.217], [-0.074, 0.009, -7.327], [0.018, 4.1, -7.341], [-0.019, 8.446, -7.345], [-6.282, 4.164, -5.935], [2.051, 4.152, -5.915], [2.038, 8.323, -5.932], [-2.037, 4.133, -5.912], [-2.065, 8.312, -5.92], [-2.077, 10.385, -4.323], [-6.231, 6.231, -4.323], [2.077, 6.231, -4.323], [-2.077, 2.077, -4.323], [-2.077, 6.231, -4.323], [-4.154, 2.077, -2.726], [-4.154, 6.231, -2.726], [-4.154, 10.385, -2.726], [0.0, 2.077, -2.726], [0.0, 6.231, -2.726], [-4.154, 4.154, -1.363], [-4.154, 8.308, -1.363], [0.0, 0.0, -1.363], [0.0, 4.154, -1.363], [0.0, 8.308, -1.363], [-6.231, 4.154, 0.0], [2.077, 4.154, 0.0], [2.077, 8.308, 0.0], [-2.077, 4.154, 0.0], [-2.077, 8.308, 0.0], [-2.077, 10.385, 1.597], [-6.231, 6.231, 1.597], [2.077, 6.231, 1.597], [-2.077, 2.077, 1.597], [-2.077, 6.231, 1.597], [-4.154, 2.077, 3.195], [-4.154, 6.231, 3.195], [-4.154, 10.385, 3.195], [0.0, 2.077, 3.195], [0.0, 6.231, 3.195], [-4.154, 4.154, 4.557], [-4.154, 8.308, 4.557], [0.0, 0.0, 4.557], [0.0, 4.154, 4.557], [0.0, 8.308, 4.557], [-6.237, 4.279, 5.888], [2.075, 4.224, 5.91], [2.072, 8.267, 5.986], [-2.079, 4.148, 5.94], [-2.064, 8.208, 5.934], [-2.153, 10.413, 7.281], [-1.348, 2.066, 7.406], [-6.726, 6.341, 7.522], [1.529, 6.208, 7.627], [-1.862, 6.168, 7.645], [-4.379, 6.623, 8.912], [-4.196, 10.746, 8.966], [-4.475, 3.111, 9.098], [-0.176, 5.712, 9.608], [0.568, 3.419, 10.027], [-2.298, 2.304, 9.914], [-4.97, 8.68, 10.051], [-1.709, 9.56, 10.141], [-5.443, 4.872, 10.639], [-2.257, 5.905, 10.81], [4.159, 8.248, 10.714], [0.956, 7.236, 10.945], [-1.44, 3.753, 11.651], [-4.299, 6.846, 11.653], [-3.579, 9.986, 11.706], [-4.546, 2.665, 11.757], [-1.214, 7.857, 11.75], [2.101, 9.14, 11.758], [1.038, 1.817, 11.819], [1.659, 4.959, 11.786], [-6.578, 3.642, 12.861], [-3.546, 4.636, 12.844], [2.824, 6.835, 12.909], [-0.367, 5.659, 12.975], [-3.011, 8.33, 13.467], [-6.086, 7.363, 13.516], [0.143, 9.314, 13.518], [-0.829, 2.152, 13.547], [-4.056, 6.364, 14.544], [-3.686, 10.581, 14.565], [-4.747, 3.273, 14.567], [-1.705, 4.324, 14.566], [-7.105, 5.349, 14.613], [2.229, 8.481, 14.587], [-0.992, 7.376, 14.589], [1.542, 5.432, 14.603], [-2.72, 2.355, 15.68], [-1.67, 9.621, 15.666], [0.41, 3.467, 15.691], [-4.759, 8.61, 15.68], [4.072, 8.117, 16.317], [0.923, 7.09, 16.324], [-5.296, 4.953, 16.315], [-2.21, 5.989, 16.333], [2.033, 9.033, 17.42], [-1.134, 7.954, 17.4], [0.987, 1.778, 17.42], [-4.242, 6.922, 17.383], [-1.455, 3.76, 17.416], [-4.575, 2.713, 17.366], [1.711, 4.846, 17.402], [-3.507, 10.017, 17.372], [-3.481, 4.675, 18.479], [-6.606, 3.682, 18.474], [-0.354, 5.718, 18.472], [2.761, 6.812, 18.471], [-0.861, 2.11, 19.151], [0.15, 9.36, 19.115], [-6.064, 7.324, 19.128], [-2.981, 8.336, 19.102], [2.195, 8.461, 20.246], [-0.943, 7.385, 20.216], [-7.119, 5.363, 20.235], [-4.026, 6.358, 20.189], [-1.621, 4.347, 20.3], [-4.759, 3.285, 20.15], [1.51, 5.407, 20.224], [-3.721, 10.598, 20.192]]}}, {"contact_face": "(110)", "contact_strains_percent": [2.2, 0.1], "area_angstrom2": 86.3, "formula": "As39Ga22Ge32In20Rh36", "electron_barrier_eV": -0.08, "hole_barrier_eV": 0.6, "interface_energy_J_per_m2": 1.05, "rough_electron_barriers_at_the_semiconductors_upper_and_lower_faces_from_the_field_in_its_middle_eV": [-0.17, 0.01], "k_mesh": [4, 4, 1], "largest_force_eV_per_angstrom": 0.103, "relaxation_settled": true, "thickest_mixed_layer_angstrom": 0.0, "contact_atoms": 68, "contact_atoms_over_3.6_angstrom_from_the_semiconductors": 36, "structure_from_the_learned_potential": {"lattice_angstrom": [[4.154, 8.308, 0.0], [-8.308, 4.154, 0.0], [-2.408, -1.682, 35.594]], "species": ["Rh", "Rh", "Rh", "Rh", "Ge", "Ge", "Ge", "Ge", "Rh", "Rh", "Rh", "Rh", "Ge", "Ge", "Ge", "Ge", "Rh", "Rh", "Rh", "Rh", "As", "Ga", "As", "As", "In", "In", "As", "In", "In", "As", "As", "As", "As", "As", "In", "Ga", "Ga", "Ga", "Ga", "Ga", "As", "As", "As", "As", "As", "In", "In", "In", "In", "In", "As", "As", "As", "As", "As", "Ga", "Ga", "Ga", "Ga", "Ga", "As", "As", "As", "As", "As", "In", "In", "In", "In", "In", "As", "As", "As", "As", "As", "Ga", "Ga", "Ga", "Ga", "Ga", "As", "As", "As", "As", "As", "In", "In", "In", "In", "In", "As", "As", "As", "As", "As", "Ga", "Ga", "Ga", "Ga", "Ga", "Ga", "Rh", "Rh", "Rh", "Rh", "Ge", "Ge", "Ge", "Ge", "Rh", "Rh", "Rh", "Rh", "Ge", "Ge", "Ge", "Ge", "Rh", "Rh", "Rh", "Rh", "Ge", "Ge", "Ge", "Ge", "Rh", "Rh", "Rh", "Rh", "Ge", "Ge", "Ge", "Ge", "Rh", "Rh", "Rh", "Rh", "Ge", "Ge", "Ge", "Ge", "Rh", "Rh", "Rh", "Rh", "Ge", "Ge", "Ge", "Ge"], "cartesian_positions_angstrom": [[-0.984, 6.721, -15.598], [1.061, 10.84, -15.474], [-3.081, 12.928, -15.629], [-5.15, 8.767, -15.542], [-3.216, 10.477, -14.975], [-1.168, 4.212, -15.05], [3.124, 9.638, -14.736], [-3.093, 7.629, -14.785], [-3.316, 5.212, -14.391], [-1.224, 9.297, -14.151], [0.877, 2.993, -14.214], [2.937, 7.171, -14.245], [0.292, 7.372, -13.522], [-5.878, 5.259, -13.65], [-0.011, 11.203, -13.105], [1.996, 4.975, -13.258], [1.62, 9.308, -12.81], [-2.557, 11.44, -12.576], [-0.551, 5.188, -12.856], [-4.627, 7.284, -12.871], [-2.694, 8.773, -12.208], [-0.915, 2.856, -12.434], [3.22, 7.56, -11.918], [-3.04, 5.043, -12.039], [-2.344, 1.588, -10.269], [-1.388, 6.824, -10.748], [-5.441, 7.256, -10.573], [-2.157, 10.432, -10.097], [2.221, 5.743, -10.126], [-0.178, 1.905, -8.766], [-3.788, 6.457, -8.9], [0.089, 6.264, -8.668], [-0.064, 10.398, -8.585], [-4.134, 10.356, -8.441], [-6.945, 5.137, -10.777], [-4.157, 4.328, -7.424], [-4.104, 8.249, -7.233], [-0.041, 0.006, -7.213], [-0.032, 4.098, -7.381], [0.016, 8.301, -7.223], [-6.204, 4.19, -5.958], [2.056, 4.125, -5.965], [2.064, 8.314, -5.87], [-2.098, 4.165, -5.99], [-2.05, 8.291, -5.879], [-2.077, 10.385, -4.323], [-6.231, 6.231, -4.323], [2.077, 6.231, -4.323], [-2.077, 2.077, -4.323], [-2.077, 6.231, -4.323], [-4.154, 2.077, -2.726], [-4.154, 6.231, -2.726], [-4.154, 10.385, -2.726], [0.0, 2.077, -2.726], [0.0, 6.231, -2.726], [-4.154, 4.154, -1.363], [-4.154, 8.308, -1.363], [0.0, 0.0, -1.363], [0.0, 4.154, -1.363], [0.0, 8.308, -1.363], [-6.231, 4.154, 0.0], [2.077, 4.154, 0.0], [2.077, 8.308, 0.0], [-2.077, 4.154, 0.0], [-2.077, 8.308, 0.0], [-2.077, 10.385, 1.597], [-6.231, 6.231, 1.597], [2.077, 6.231, 1.597], [-2.077, 2.077, 1.597], [-2.077, 6.231, 1.597], [-4.154, 2.077, 3.195], [-4.154, 6.231, 3.195], [-4.154, 10.385, 3.195], [0.0, 2.077, 3.195], [0.0, 6.231, 3.195], [-4.154, 4.154, 4.557], [-4.154, 8.308, 4.557], [0.0, 0.0, 4.557], [0.0, 4.154, 4.557], [0.0, 8.308, 4.557], [-6.251, 4.163, 5.922], [2.047, 4.211, 5.941], [2.047, 8.262, 5.995], [-2.043, 4.116, 5.904], [-2.038, 8.272, 5.943], [-6.37, 6.279, 7.476], [-1.762, 6.15, 7.493], [-1.993, 2.068, 7.533], [-2.184, 10.373, 7.498], [1.958, 6.208, 7.674], [-3.976, 6.547, 8.85], [-4.174, 2.674, 9.012], [-4.238, 10.132, 9.264], [0.012, 1.727, 9.261], [-0.025, 5.909, 9.592], [-5.1, 4.707, 10.017], [-2.342, 5.504, 10.688], [-3.181, 8.113, 10.641], [-0.934, 9.625, 10.696], [-4.138, 11.983, 10.764], [-0.364, 3.527, 10.877], [-0.807, 7.41, 11.544], [-2.994, 3.304, 11.549], [-6.866, 5.462, 11.567], [-4.95, 9.493, 11.708], [1.278, 9.159, 12.128], [-5.139, 7.106, 12.167], [1.216, 6.278, 12.393], [-5.049, 4.14, 12.582], [-3.124, 5.851, 13.057], [1.031, 3.812, 12.984], [3.189, 7.936, 13.022], [-0.914, 9.987, 13.123], [-1.49, 3.943, 13.436], [-3.452, 10.19, 13.455], [0.221, 1.634, 13.802], [-1.9, 7.835, 13.815], [-2.323, 1.799, 14.398], [-0.31, 5.961, 14.343], [-4.449, 8.06, 14.385], [-6.534, 3.854, 14.475], [-4.612, 5.553, 14.983], [1.614, 7.605, 14.923], [1.711, 4.766, 15.239], [-4.441, 2.69, 15.298], [-6.726, 6.424, 15.846], [-0.494, 8.498, 15.81], [-4.662, 10.579, 15.764], [-2.559, 4.346, 15.793], [-3.022, 8.698, 16.332], [-0.934, 2.458, 16.335], [-7.671, 4.25, 16.662], [-1.385, 6.327, 16.646], [-1.85, 10.681, 17.195], [0.228, 4.436, 17.23], [-3.908, 6.536, 17.204], [2.291, 8.603, 17.192], [-4.087, 4.046, 17.746], [2.146, 6.104, 17.726], [-6.047, 7.426, 18.081], [0.145, 9.475, 18.088], [-6.221, 4.933, 18.57], [0.025, 6.998, 18.608], [-4.14, 9.065, 18.604], [-2.077, 2.851, 18.586], [-2.496, 7.204, 19.168], [-0.442, 0.972, 19.137], [-2.995, 11.044, 19.431], [-0.912, 4.821, 19.472]]}, "structure_relaxed_in_r2scan": {"lattice_angstrom": [[4.154, 8.308, 0.0], [-8.308, 4.154, 0.0], [-2.377, -1.75, 35.599]], "species": ["Rh", "Rh", "Rh", "Rh", "Ge", "Ge", "Ge", "Ge", "Rh", "Rh", "Rh", "Rh", "Ge", "Ge", "Ge", "Ge", "Rh", "Rh", "Rh", "Rh", "As", "Ga", "As", "As", "In", "In", "As", "In", "In", "As", "As", "As", "As", "As", "In", "Ga", "Ga", "Ga", "Ga", "Ga", "As", "As", "As", "As", "As", "In", "In", "In", "In", "In", "As", "As", "As", "As", "As", "Ga", "Ga", "Ga", "Ga", "Ga", "As", "As", "As", "As", "As", "In", "In", "In", "In", "In", "As", "As", "As", "As", "As", "Ga", "Ga", "Ga", "Ga", "Ga", "As", "As", "As", "As", "As", "In", "In", "In", "In", "In", "As", "As", "As", "As", "As", "Ga", "Ga", "Ga", "Ga", "Ga", "Ga", "Rh", "Rh", "Rh", "Rh", "Ge", "Ge", "Ge", "Ge", "Rh", "Rh", "Rh", "Rh", "Ge", "Ge", "Ge", "Ge", "Rh", "Rh", "Rh", "Rh", "Ge", "Ge", "Ge", "Ge", "Rh", "Rh", "Rh", "Rh", "Ge", "Ge", "Ge", "Ge", "Rh", "Rh", "Rh", "Rh", "Ge", "Ge", "Ge", "Ge", "Rh", "Rh", "Rh", "Rh", "Ge", "Ge", "Ge", "Ge"], "cartesian_positions_angstrom": [[-0.998, 6.746, -15.607], [1.07, 10.844, -15.462], [-3.08, 12.951, -15.625], [-5.161, 8.785, -15.539], [-3.22, 10.471, -14.992], [-1.143, 4.229, -15.04], [3.119, 9.656, -14.73], [-3.115, 7.636, -14.795], [-3.313, 5.197, -14.394], [-1.205, 9.301, -14.141], [0.88, 3.004, -14.182], [2.938, 7.196, -14.256], [0.282, 7.345, -13.529], [-5.9, 5.24, -13.631], [-0.026, 11.238, -13.119], [2.03, 4.983, -13.217], [1.561, 9.318, -12.804], [-2.553, 11.431, -12.547], [-0.551, 5.176, -12.784], [-4.587, 7.22, -12.828], [-2.688, 8.798, -12.223], [-0.889, 2.824, -12.438], [3.2, 7.589, -11.917], [-3.09, 5.1, -12.025], [-2.296, 1.603, -10.269], [-1.383, 6.855, -10.754], [-5.434, 7.244, -10.529], [-2.146, 10.386, -10.092], [2.179, 5.723, -10.208], [-0.14, 1.904, -8.731], [-3.758, 6.43, -8.868], [0.098, 6.272, -8.667], [-0.045, 10.395, -8.576], [-4.179, 10.347, -8.467], [-6.878, 5.093, -10.729], [-4.164, 4.332, -7.418], [-4.106, 8.252, -7.237], [-0.042, -0.019, -7.212], [-0.03, 4.096, -7.385], [0.023, 8.294, -7.227], [-6.21, 4.174, -5.948], [2.052, 4.132, -5.956], [2.066, 8.311, -5.86], [-2.1, 4.162, -5.982], [-2.048, 8.3, -5.874], [-2.077, 10.385, -4.323], [-6.231, 6.231, -4.323], [2.077, 6.231, -4.323], [-2.077, 2.077, -4.323], [-2.077, 6.231, -4.323], [-4.154, 2.077, -2.726], [-4.154, 6.231, -2.726], [-4.154, 10.385, -2.726], [0.0, 2.077, -2.726], [0.0, 6.231, -2.726], [-4.154, 4.154, -1.363], [-4.154, 8.308, -1.363], [0.0, 0.0, -1.363], [0.0, 4.154, -1.363], [0.0, 8.308, -1.363], [-6.231, 4.154, 0.0], [2.077, 4.154, 0.0], [2.077, 8.308, 0.0], [-2.077, 4.154, 0.0], [-2.077, 8.308, 0.0], [-2.077, 10.385, 1.597], [-6.231, 6.231, 1.597], [2.077, 6.231, 1.597], [-2.077, 2.077, 1.597], [-2.077, 6.231, 1.597], [-4.154, 2.077, 3.195], [-4.154, 6.231, 3.195], [-4.154, 10.385, 3.195], [0.0, 2.077, 3.195], [0.0, 6.231, 3.195], [-4.154, 4.154, 4.557], [-4.154, 8.308, 4.557], [0.0, 0.0, 4.557], [0.0, 4.154, 4.557], [0.0, 8.308, 4.557], [-6.256, 4.167, 5.906], [2.044, 4.238, 5.921], [2.048, 8.262, 5.987], [-2.05, 4.108, 5.894], [-2.045, 8.275, 5.936], [-6.352, 6.298, 7.458], [-1.82, 6.142, 7.505], [-1.982, 2.064, 7.556], [-2.168, 10.381, 7.507], [1.952, 6.213, 7.704], [-4.036, 6.56, 8.828], [-4.177, 2.686, 8.974], [-4.223, 10.147, 9.263], [0.043, 1.746, 9.228], [-0.032, 5.907, 9.534], [-5.089, 4.705, 10.036], [-2.311, 5.498, 10.72], [-3.154, 8.118, 10.614], [-0.804, 9.603, 10.697], [-4.143, 12.029, 10.735], [-0.372, 3.518, 10.859], [-0.843, 7.398, 11.528], [-2.961, 3.305, 11.55], [-6.845, 5.428, 11.626], [-4.922, 9.478, 11.701], [1.364, 9.194, 12.119], [-5.164, 7.11, 12.147], [1.233, 6.324, 12.394], [-5.009, 4.161, 12.593], [-3.136, 5.863, 13.038], [1.022, 3.852, 12.964], [3.205, 7.913, 13.023], [-0.893, 10.0, 13.121], [-1.48, 3.96, 13.455], [-3.421, 10.21, 13.452], [0.192, 1.66, 13.797], [-1.922, 7.864, 13.808], [-2.323, 1.81, 14.405], [-0.323, 6.003, 14.314], [-4.458, 8.086, 14.33], [-6.529, 3.89, 14.445], [-4.61, 5.568, 14.984], [1.595, 7.626, 14.921], [1.694, 4.802, 15.237], [-4.453, 2.713, 15.31], [-6.732, 6.449, 15.827], [-0.522, 8.518, 15.796], [-4.679, 10.598, 15.708], [-2.572, 4.357, 15.784], [-3.053, 8.676, 16.319], [-0.932, 2.453, 16.332], [-7.666, 4.256, 16.649], [-1.374, 6.337, 16.642], [-1.872, 10.671, 17.174], [0.235, 4.43, 17.221], [-3.907, 6.516, 17.222], [2.292, 8.603, 17.17], [-4.078, 4.012, 17.747], [2.18, 6.085, 17.716], [-6.06, 7.412, 18.082], [0.125, 9.468, 18.097], [-6.221, 4.89, 18.584], [0.038, 6.961, 18.622], [-4.128, 9.017, 18.628], [-2.066, 2.821, 18.587], [-2.47, 7.154, 19.168], [-0.446, 0.927, 19.135], [-2.978, 11.001, 19.428], [-0.891, 4.787, 19.479]]}}, {"contact_face": "(001)", "contact_strains_percent": [6.1, 3.9], "area_angstrom2": 103.5, "formula": "As53Ga26Ge50In25Rh60", "electron_barrier_eV": 0.1, "hole_barrier_eV": 0.42, "interface_energy_J_per_m2": 0.86, "k_mesh": [4, 2, 1], "largest_force_eV_per_angstrom": 0.084, "relaxation_settled": true, "thickest_mixed_layer_angstrom": 0.0, "contact_atoms": 110, "contact_atoms_over_3.6_angstrom_from_the_semiconductors": 71, "structure_from_the_learned_potential": {"lattice_angstrom": [[4.154, 4.154, 0.0], [-12.462, 12.462, 0.0], [4.107, -0.646, 41.414]], "species": ["Rh", "Rh", "Rh", "Rh", "Rh", "Ge", "Ge", "Ge", "Ge", "Ge", "Ge", "Ge", "Ge", "Ge", "Ge", "Rh", "Rh", "Rh", "Rh", "Rh", "Rh", "Rh", "Rh", "Rh", "Rh", "As", "As", "As", "As", "In", "Ga", "As", "In", "In", "In", "In", "In", "In", "As", "As", "As", "As", "As", "As", "Ga", "Ga", "Ga", "Ga", "Ga", "Ga", "As", "As", "As", "As", "As", "As", "In", "In", "In", "In", "In", "In", "As", "As", "As", "As", "As", "As", "Ga", "Ga", "Ga", "Ga", "Ga", "Ga", "As", "As", "As", "As", "As", "As", "In", "In", "In", "In", "In", "In", "As", "As", "As", "As", "As", "As", "Ga", "Ga", "Ga", "Ga", "Ga", "Ga", "As", "As", "As", "As", "As", "As", "In", "In", "In", "In", "In", "In", "As", "As", "As", "As", "As", "As", "Ga", "Ga", "As", "Ga", "Ga", "As", "Ga", "As", "As", "As", "As", "Ga", "Ga", "Rh", "Rh", "Rh", "Rh", "Rh", "Rh", "Rh", "Rh", "Rh", "Rh", "Ge", "Ge", "Ge", "Ge", "Ge", "Ge", "Ge", "Ge", "Ge", "Ge", "Rh", "Rh", "Rh", "Rh", "Rh", "Rh", "Rh", "Rh", "Rh", "Rh", "Ge", "Ge", "Ge", "Ge", "Ge", "Ge", "Ge", "Ge", "Ge", "Ge", "Rh", "Rh", "Rh", "Rh", "Rh", "Rh", "Rh", "Rh", "Rh", "Rh", "Ge", "Ge", "Ge", "Ge", "Ge", "Ge", "Ge", "Ge", "Ge", "Ge", "Rh", "Rh", "Rh", "Rh", "Rh", "Rh", "Rh", "Rh", "Rh", "Rh", "Ge", "Ge", "Ge", "Ge", "Ge", "Ge", "Ge", "Ge", "Ge", "Ge", "Rh", "Rh", "Rh", "Rh", "Rh"], "cartesian_positions_angstrom": [[-9.948, 14.837, -15.827], [-2.444, 7.361, -15.754], [-7.569, 12.542, -15.795], [-0.081, 5.0, -15.693], [-4.962, 9.797, -15.657], [2.432, 4.89, -15.111], [-2.447, 9.832, -15.002], [-5.104, 12.268, -15.164], [-7.47, 14.978, -14.999], [0.008, 7.432, -14.89], [-3.682, 6.03, -14.062], [-1.317, 3.79, -14.017], [-8.843, 11.451, -14.074], [-11.347, 13.57, -14.044], [-6.31, 8.615, -13.96], [1.348, 3.494, -13.429], [-8.876, 13.899, -13.277], [-6.436, 11.179, -13.359], [-1.347, 6.279, -13.158], [-3.583, 8.444, -13.262], [-8.68, 9.291, -13.033], [-5.64, 6.43, -12.609], [-1.19, 1.725, -12.707], [-10.805, 11.541, -12.602], [-3.33, 4.021, -12.539], [0.62, 5.408, -12.097], [-6.808, 13.199, -12.085], [-9.053, 16.015, -11.944], [-1.58, 8.269, -11.771], [-4.063, 10.933, -12.253], [0.398, 2.91, -11.176], [-4.83, 8.17, -11.149], [-9.746, 13.331, -10.769], [-6.915, 9.939, -10.97], [-2.233, 5.7, -10.487], [-2.315, 2.699, -10.138], [-6.296, 14.697, -9.926], [-2.041, 10.165, -9.808], [-3.991, 6.226, -8.522], [-4.4, 10.431, -8.777], [0.005, 2.207, -8.82], [-8.518, 14.435, -8.645], [-0.217, 6.276, -8.654], [-8.189, 10.342, -8.663], [-8.254, 8.24, -7.312], [-8.242, 12.433, -7.248], [-4.176, 4.142, -7.196], [-4.15, 8.407, -7.309], [-0.042, 0.01, -7.394], [0.036, 4.219, -7.333], [-6.175, 12.464, -5.913], [-10.404, 12.44, -5.979], [-2.105, 8.332, -5.893], [-6.208, 8.306, -5.921], [2.088, 4.177, -5.95], [-2.039, 4.132, -5.925], [-6.231, 10.385, -4.323], [-10.385, 10.385, -4.323], [-2.077, 6.231, -4.323], [-6.231, 6.231, -4.323], [2.077, 2.077, -4.323], [-2.077, 2.077, -4.323], [-4.154, 10.385, -2.726], [-8.308, 10.385, -2.726], [0.0, 6.231, -2.726], [-4.154, 6.231, -2.726], [-8.308, 14.54, -2.726], [0.0, 2.077, -2.726], [-8.308, 8.308, -1.363], [-8.308, 12.462, -1.363], [-4.154, 4.154, -1.363], [-4.154, 8.308, -1.363], [0.0, 0.0, -1.363], [0.0, 4.154, -1.363], [-6.231, 12.462, 0.0], [-10.385, 12.462, 0.0], [-2.077, 8.308, 0.0], [-6.231, 8.308, 0.0], [2.077, 4.154, 0.0], [-2.077, 4.154, 0.0], [-6.231, 10.385, 1.597], [-10.385, 10.385, 1.597], [-2.077, 6.231, 1.597], [-6.231, 6.231, 1.597], [2.077, 2.077, 1.597], [-2.077, 2.077, 1.597], [-4.154, 10.385, 3.195], [-8.308, 10.385, 3.195], [0.0, 6.231, 3.195], [-4.154, 6.231, 3.195], [-8.308, 14.54, 3.195], [0.0, 2.077, 3.195], [-8.308, 8.308, 4.557], [-8.308, 12.462, 4.557], [-4.154, 4.154, 4.557], [-4.154, 8.308, 4.557], [0.0, 0.0, 4.557], [0.0, 4.154, 4.557], [-6.249, 12.47, 5.888], [-10.402, 12.45, 5.926], [-2.059, 8.26, 5.933], [-6.252, 8.273, 5.903], [2.105, 4.152, 5.952], [-2.058, 4.139, 5.978], [-6.304, 10.38, 7.423], [-6.525, 14.504, 7.496], [-2.079, 10.347, 7.503], [-10.246, 14.527, 7.54], [-2.036, 2.05, 7.619], [-1.96, 6.213, 7.612], [-8.497, 10.536, 8.911], [-4.235, 10.392, 8.979], [-4.145, 6.515, 9.086], [0.192, 1.97, 9.168], [0.078, 6.402, 9.284], [-8.352, 14.541, 9.426], [-4.335, 12.575, 10.034], [0.258, 4.173, 10.219], [-8.929, 12.363, 10.57], [-4.193, 8.495, 10.623], [-11.4, 13.09, 11.104], [-2.048, 3.782, 11.228], [-3.764, 5.555, 11.27], [-6.546, 8.071, 11.398], [2.014, 4.699, 12.065], [-0.764, 6.942, 12.207], [-5.483, 12.118, 12.147], [-8.03, 14.492, 12.547], [-2.739, 9.934, 12.478], [-3.081, 7.473, 12.807], [-7.821, 12.058, 12.783], [-0.352, 4.571, 12.872], [-5.382, 9.696, 12.893], [1.904, 2.372, 12.963], [1.489, 6.813, 13.331], [-0.049, 0.166, 13.287], [-4.808, 4.954, 13.458], [-9.912, 9.933, 13.525], [-7.672, 7.798, 13.651], [-9.99, 12.507, 14.041], [-7.497, 10.16, 14.319], [-2.466, 5.201, 14.204], [-5.085, 7.57, 14.235], [-0.15, 2.553, 14.235], [-7.114, 12.938, 15.186], [0.329, 5.486, 15.217], [-2.076, 8.028, 15.196], [2.887, 3.07, 15.17], [-4.654, 10.479, 15.273], [-11.272, 11.325, 15.818], [-1.377, 1.35, 15.889], [-6.287, 6.326, 15.915], [-3.74, 3.812, 15.932], [-8.791, 8.852, 16.071], [-6.712, 10.916, 16.577], [-9.226, 13.419, 16.401], [0.784, 3.376, 16.482], [-1.747, 5.962, 16.492], [-4.166, 8.362, 16.504], [-6.695, 8.378, 17.295], [-9.258, 10.948, 17.27], [0.747, 0.896, 17.208], [-1.712, 3.421, 17.274], [-4.23, 5.869, 17.282], [-5.438, 12.178, 18.336], [-7.952, 14.654, 18.144], [2.026, 4.671, 18.236], [-0.448, 7.195, 18.238], [-2.942, 9.64, 18.244], [-5.425, 9.637, 19.006], [-7.991, 12.206, 18.981], [2.044, 2.154, 18.937], [-0.473, 4.696, 18.964], [-2.948, 7.15, 19.003], [-7.483, 7.539, 19.585], [-10.092, 10.144, 19.563], [-0.033, 0.082, 19.506], [-2.537, 2.599, 19.56], [-5.045, 5.096, 19.581], [-7.536, 10.1, 20.257], [-10.033, 12.606, 20.342], [-0.021, 2.604, 20.264], [-2.53, 5.09, 20.329], [-4.998, 7.58, 20.36], [-4.616, 10.453, 21.317], [-7.16, 13.0, 21.295], [2.833, 2.993, 21.239], [0.353, 5.495, 21.28], [-2.144, 7.962, 21.312], [-8.791, 8.823, 21.976], [-11.323, 11.37, 22.056], [-1.274, 1.318, 21.986], [-3.803, 3.837, 22.047], [-6.259, 6.31, 22.096], [-6.731, 10.898, 22.59], [-9.222, 13.432, 22.633], [0.773, 3.416, 22.58], [-1.701, 5.886, 22.639], [-4.19, 8.402, 22.671], [-6.703, 8.427, 23.326], [-9.229, 10.896, 23.319], [0.755, 0.961, 23.384], [-1.721, 3.378, 23.347], [-4.199, 5.881, 23.406], [-5.497, 12.167, 24.249], [-7.948, 14.73, 24.363], [2.039, 4.691, 24.265], [-0.429, 7.139, 24.348], [-2.923, 9.692, 24.41], [-5.429, 9.67, 25.139], [-7.984, 12.201, 25.076], [1.994, 2.23, 25.126], [-0.416, 4.63, 25.094], [-2.958, 7.126, 25.15]]}, "structure_relaxed_in_r2scan": {"lattice_angstrom": [[4.154, 4.154, 0.0], [-12.462, 12.462, 0.0], [4.104, -0.641, 41.379]], "species": ["Rh", "Rh", "Rh", "Rh", "Rh", "Ge", "Ge", "Ge", "Ge", "Ge", "Ge", "Ge", "Ge", "Ge", "Ge", "Rh", "Rh", "Rh", "Rh", "Rh", "Rh", "Rh", "Rh", "Rh", "Rh", "As", "As", "As", "As", "In", "Ga", "As", "In", "In", "In", "In", "In", "In", "As", "As", "As", "As", "As", "As", "Ga", "Ga", "Ga", "Ga", "Ga", "Ga", "As", "As", "As", "As", "As", "As", "In", "In", "In", "In", "In", "In", "As", "As", "As", "As", "As", "As", "Ga", "Ga", "Ga", "Ga", "Ga", "Ga", "As", "As", "As", "As", "As", "As", "In", "In", "In", "In", "In", "In", "As", "As", "As", "As", "As", "As", "Ga", "Ga", "Ga", "Ga", "Ga", "Ga", "As", "As", "As", "As", "As", "As", "In", "In", "In", "In", "In", "In", "As", "As", "As", "As", "As", "As", "Ga", "Ga", "As", "Ga", "Ga", "As", "Ga", "As", "As", "As", "As", "Ga", "Ga", "Rh", "Rh", "Rh", "Rh", "Rh", "Rh", "Rh", "Rh", "Rh", "Rh", "Ge", "Ge", "Ge", "Ge", "Ge", "Ge", "Ge", "Ge", "Ge", "Ge", "Rh", "Rh", "Rh", "Rh", "Rh", "Rh", "Rh", "Rh", "Rh", "Rh", "Ge", "Ge", "Ge", "Ge", "Ge", "Ge", "Ge", "Ge", "Ge", "Ge", "Rh", "Rh", "Rh", "Rh", "Rh", "Rh", "Rh", "Rh", "Rh", "Rh", "Ge", "Ge", "Ge", "Ge", "Ge", "Ge", "Ge", "Ge", "Ge", "Ge", "Rh", "Rh", "Rh", "Rh", "Rh", "Rh", "Rh", "Rh", "Rh", "Rh", "Ge", "Ge", "Ge", "Ge", "Ge", "Ge", "Ge", "Ge", "Ge", "Ge", "Rh", "Rh", "Rh", "Rh", "Rh"], "cartesian_positions_angstrom": [[-9.964, 14.833, -15.792], [-2.437, 7.356, -15.711], [-7.558, 12.554, -15.814], [-0.096, 5.009, -15.681], [-4.922, 9.752, -15.669], [2.406, 4.882, -15.088], [-2.418, 9.828, -14.98], [-5.12, 12.2, -15.225], [-7.497, 14.983, -15.007], [-0.006, 7.414, -14.855], [-3.693, 6.02, -14.061], [-1.297, 3.782, -13.99], [-8.82, 11.502, -14.052], [-11.377, 13.566, -14.025], [-6.298, 8.598, -13.967], [1.333, 3.467, -13.381], [-8.873, 13.901, -13.231], [-6.428, 11.157, -13.365], [-1.364, 6.254, -13.088], [-3.572, 8.463, -13.181], [-8.688, 9.277, -13.154], [-5.637, 6.461, -12.654], [-1.271, 1.756, -12.64], [-10.806, 11.499, -12.634], [-3.365, 4.031, -12.562], [0.579, 5.336, -11.985], [-6.819, 13.163, -12.054], [-9.01, 16.065, -11.956], [-1.579, 8.293, -11.717], [-4.067, 10.941, -12.214], [0.383, 2.837, -11.164], [-4.958, 8.187, -11.095], [-9.795, 13.32, -10.772], [-7.023, 9.917, -11.021], [-2.217, 5.65, -10.469], [-2.309, 2.728, -10.093], [-6.333, 14.716, -9.917], [-1.999, 10.152, -9.784], [-3.954, 6.232, -8.486], [-4.389, 10.409, -8.809], [0.021, 2.206, -8.782], [-8.567, 14.463, -8.636], [-0.22, 6.284, -8.626], [-8.206, 10.348, -8.67], [-8.253, 8.231, -7.339], [-8.246, 12.448, -7.26], [-4.168, 4.144, -7.179], [-4.152, 8.413, -7.306], [-0.044, 0.008, -7.371], [0.052, 4.238, -7.311], [-6.172, 12.463, -5.924], [-10.402, 12.445, -5.975], [-2.105, 8.332, -5.885], [-6.218, 8.308, -5.922], [2.097, 4.177, -5.931], [-2.029, 4.128, -5.912], [-6.231, 10.385, -4.323], [-10.385, 10.385, -4.323], [-2.077, 6.231, -4.323], [-6.231, 6.231, -4.323], [2.077, 2.077, -4.323], [-2.077, 2.077, -4.323], [-4.154, 10.385, -2.726], [-8.308, 10.385, -2.726], [0.0, 6.231, -2.726], [-4.154, 6.231, -2.726], [-8.308, 14.54, -2.726], [0.0, 2.077, -2.726], [-8.308, 8.308, -1.363], [-8.308, 12.462, -1.363], [-4.154, 4.154, -1.363], [-4.154, 8.308, -1.363], [0.0, 0.0, -1.363], [0.0, 4.154, -1.363], [-6.231, 12.462, 0.0], [-10.385, 12.462, 0.0], [-2.077, 8.308, 0.0], [-6.231, 8.308, 0.0], [2.077, 4.154, 0.0], [-2.077, 4.154, 0.0], [-6.231, 10.385, 1.597], [-10.385, 10.385, 1.597], [-2.077, 6.231, 1.597], [-6.231, 6.231, 1.597], [2.077, 2.077, 1.597], [-2.077, 2.077, 1.597], [-4.154, 10.385, 3.195], [-8.308, 10.385, 3.195], [0.0, 6.231, 3.195], [-4.154, 6.231, 3.195], [-8.308, 14.54, 3.195], [0.0, 2.077, 3.195], [-8.308, 8.308, 4.557], [-8.308, 12.462, 4.557], [-4.154, 4.154, 4.557], [-4.154, 8.308, 4.557], [0.0, 0.0, 4.557], [0.0, 4.154, 4.557], [-6.241, 12.472, 5.879], [-10.403, 12.472, 5.915], [-2.056, 8.267, 5.934], [-6.248, 8.279, 5.893], [2.103, 4.152, 5.943], [-2.046, 4.158, 5.974], [-6.267, 10.381, 7.421], [-6.51, 14.52, 7.478], [-2.059, 10.366, 7.496], [-10.27, 14.536, 7.56], [-2.017, 2.059, 7.594], [-1.937, 6.232, 7.631], [-8.473, 10.541, 8.881], [-4.201, 10.428, 8.994], [-4.131, 6.522, 9.082], [0.168, 1.973, 9.192], [0.14, 6.41, 9.286], [-8.33, 14.516, 9.397], [-4.398, 12.615, 10.061], [0.293, 4.184, 10.256], [-8.904, 12.329, 10.555], [-4.224, 8.524, 10.607], [-11.364, 13.022, 11.078], [-2.022, 3.81, 11.278], [-3.762, 5.572, 11.282], [-6.563, 8.127, 11.377], [2.046, 4.731, 12.078], [-0.855, 6.889, 12.251], [-5.542, 12.102, 12.151], [-8.12, 14.389, 12.534], [-2.702, 9.979, 12.412], [-3.138, 7.548, 12.78], [-7.869, 11.958, 12.809], [-0.32, 4.546, 12.93], [-5.418, 9.693, 12.894], [1.863, 2.402, 13.005], [1.448, 6.843, 13.346], [0.023, 0.081, 13.245], [-4.812, 4.964, 13.442], [-9.982, 9.954, 13.495], [-7.718, 7.804, 13.615], [-9.988, 12.55, 14.064], [-7.5, 10.136, 14.374], [-2.475, 5.2, 14.224], [-5.11, 7.544, 14.226], [-0.246, 2.475, 14.177], [-7.123, 12.919, 15.21], [0.314, 5.516, 15.254], [-2.074, 8.055, 15.198], [2.901, 3.07, 15.155], [-4.662, 10.47, 15.247], [-11.285, 11.319, 15.828], [-1.369, 1.323, 15.917], [-6.319, 6.349, 15.941], [-3.754, 3.827, 15.935], [-8.773, 8.812, 16.072], [-6.69, 10.884, 16.583], [-9.261, 13.424, 16.36], [0.779, 3.363, 16.411], [-1.768, 5.98, 16.48], [-4.184, 8.366, 16.472], [-6.697, 8.381, 17.334], [-9.254, 10.92, 17.259], [0.725, 0.87, 17.236], [-1.729, 3.413, 17.266], [-4.253, 5.858, 17.296], [-5.422, 12.19, 18.336], [-7.956, 14.671, 18.133], [2.006, 4.627, 18.223], [-0.426, 7.232, 18.22], [-2.954, 9.622, 18.244], [-5.43, 9.666, 19.024], [-7.98, 12.205, 18.974], [2.049, 2.143, 18.911], [-0.486, 4.721, 18.935], [-2.915, 7.13, 18.997], [-7.465, 7.533, 19.584], [-10.087, 10.156, 19.562], [-0.05, 0.097, 19.51], [-2.498, 2.572, 19.529], [-5.058, 5.118, 19.588], [-7.552, 10.097, 20.259], [-10.031, 12.62, 20.336], [-0.003, 2.619, 20.262], [-2.542, 5.068, 20.316], [-4.97, 7.59, 20.354], [-4.64, 10.427, 21.317], [-7.166, 13.003, 21.272], [2.79, 2.966, 21.231], [0.348, 5.478, 21.227], [-2.154, 7.933, 21.304], [-8.803, 8.784, 21.986], [-11.352, 11.371, 22.038], [-1.297, 1.3, 21.978], [-3.807, 3.795, 22.034], [-6.276, 6.306, 22.091], [-6.773, 10.904, 22.578], [-9.21, 13.388, 22.618], [0.726, 3.435, 22.564], [-1.693, 5.826, 22.613], [-4.196, 8.381, 22.67], [-6.682, 8.433, 23.294], [-9.284, 10.87, 23.325], [0.748, 0.968, 23.358], [-1.737, 3.338, 23.359], [-4.205, 5.852, 23.371], [-5.533, 12.176, 24.244], [-7.952, 14.74, 24.332], [2.039, 4.704, 24.227], [-0.409, 7.096, 24.312], [-2.902, 9.695, 24.373], [-5.423, 9.662, 25.183], [-8.015, 12.208, 25.069], [1.978, 2.242, 25.113], [-0.389, 4.6, 25.081], [-2.96, 7.118, 25.138]]}}, {"contact_face": "(100)", "contact_strains_percent": [3.4, -6.2], "area_angstrom2": 103.5, "formula": "As53Ga24Ge40In25Rh50", "electron_barrier_eV": 0.13, "hole_barrier_eV": 0.39, "interface_energy_J_per_m2": 0.91, "k_mesh": [4, 2, 1], "largest_force_eV_per_angstrom": 0.101, "relaxation_settled": true, "thickest_mixed_layer_angstrom": 0.0, "contact_atoms": 90, "contact_atoms_over_3.6_angstrom_from_the_semiconductors": 55, "structure_from_the_learned_potential": {"lattice_angstrom": [[4.154, 8.308, 0.0], [-8.308, 8.308, 0.0], [-4.962, -0.417, 37.469]], "species": ["Rh", "Rh", "Rh", "Rh", "Rh", "Rh", "Rh", "Rh", "Rh", "Rh", "Ge", "Ge", "Ge", "Ge", "Ge", "Ge", "Ge", "Ge", "Ge", "Ge", "Rh", "Rh", "Rh", "Rh", "Rh", "Rh", "Rh", "Rh", "Rh", "Rh", "As", "As", "As", "In", "As", "As", "In", "In", "In", "In", "In", "As", "As", "As", "As", "As", "As", "Ga", "Ga", "Ga", "Ga", "Ga", "Ga", "As", "As", "As", "As", "As", "As", "In", "In", "In", "In", "In", "In", "As", "As", "As", "As", "As", "As", "Ga", "Ga", "Ga", "Ga", "Ga", "Ga", "As", "As", "As", "As", "As", "As", "In", "In", "In", "In", "In", "In", "As", "As", "As", "As", "As", "As", "Ga", "Ga", "Ga", "Ga", "Ga", "Ga", "As", "As", "As", "As", "As", "As", "In", "In", "In", "In", "In", "In", "As", "As", "As", "As", "As", "As", "Ga", "Ga", "Ga", "Ga", "In", "Ga", "As", "As", "Ga", "As", "As", "As", "As", "Rh", "Rh", "Rh", "Rh", "Rh", "Rh", "Rh", "Rh", "Rh", "Rh", "Ge", "Ge", "Ge", "Ge", "Ge", "Ge", "Ge", "Ge", "Ge", "Ge", "Rh", "Rh", "Rh", "Rh", "Rh", "Rh", "Rh", "Rh", "Rh", "Rh", "Ge", "Ge", "Ge", "Ge", "Ge", "Ge", "Ge", "Ge", "Ge", "Ge", "Rh", "Rh", "Rh", "Rh", "Rh", "Rh", "Rh", "Rh", "Rh", "Rh", "Ge", "Ge", "Ge", "Ge", "Ge", "Ge", "Ge", "Ge", "Ge", "Ge"], "cartesian_positions_angstrom": [[-4.137, 15.518, -15.74], [-3.265, 12.364, -15.708], [-2.39, 8.985, -15.728], [-0.779, 2.353, -15.659], [-6.35, 9.628, -15.658], [-1.581, 5.616, -15.615], [-0.506, 11.316, -15.664], [0.324, 7.879, -15.626], [-5.478, 6.381, -15.65], [1.194, 4.645, -15.58], [-4.16, 10.314, -14.618], [2.478, 8.609, -14.588], [-3.282, 7.026, -14.552], [-2.485, 3.634, -14.494], [-4.902, 13.564, -14.339], [-6.792, 7.774, -13.954], [-1.597, 12.917, -13.941], [-0.779, 9.424, -13.953], [0.866, 2.772, -13.859], [0.002, 6.069, -13.791], [-3.575, 11.967, -12.838], [-2.996, 8.979, -12.85], [0.003, 11.424, -12.848], [-1.275, 2.033, -12.755], [-5.734, 9.638, -12.803], [0.875, 8.086, -12.717], [3.553, 7.246, -12.803], [-2.311, 5.479, -12.679], [-4.915, 6.771, -12.773], [1.711, 4.746, -12.664], [-1.324, 7.62, -11.803], [-0.52, 4.09, -11.687], [0.446, 0.804, -11.618], [-2.977, 14.143, -11.252], [-4.265, 4.981, -11.268], [-4.537, 8.437, -11.072], [-2.028, 10.75, -10.952], [1.207, 9.963, -10.788], [-5.333, 11.541, -10.867], [2.011, 6.508, -10.584], [-1.93, 6.026, -9.776], [-4.149, 14.557, -8.844], [0.731, 2.084, -8.724], [-4.314, 6.179, -8.723], [-0.332, 10.355, -8.725], [-5.041, 10.444, -8.477], [0.286, 6.187, -8.541], [-0.029, 12.459, -7.335], [-4.237, 8.211, -7.285], [-4.259, 12.571, -7.317], [0.112, 0.007, -7.408], [0.131, 4.056, -7.257], [-0.026, 8.301, -7.289], [-2.128, 12.445, -5.97], [-6.255, 8.273, -5.878], [2.103, 4.189, -5.82], [2.13, 8.346, -6.004], [-2.054, 4.117, -5.989], [-2.117, 8.32, -5.952], [-2.077, 10.385, -4.323], [-2.077, 14.54, -4.323], [-6.231, 10.385, -4.323], [2.077, 6.231, -4.323], [2.077, 10.385, -4.323], [-2.077, 6.231, -4.323], [0.0, 10.385, -2.726], [-4.154, 6.231, -2.726], [-4.154, 10.385, -2.726], [-4.154, 14.54, -2.726], [0.0, 2.077, -2.726], [0.0, 6.231, -2.726], [0.0, 12.462, -1.363], [-4.154, 8.308, -1.363], [-4.154, 12.462, -1.363], [0.0, 0.0, -1.363], [0.0, 4.154, -1.363], [0.0, 8.308, -1.363], [-2.077, 12.462, 0.0], [-6.231, 8.308, 0.0], [2.077, 4.154, 0.0], [2.077, 8.308, 0.0], [-2.077, 4.154, 0.0], [-2.077, 8.308, 0.0], [-2.077, 10.385, 1.597], [-2.077, 14.54, 1.597], [-6.231, 10.385, 1.597], [2.077, 6.231, 1.597], [2.077, 10.385, 1.597], [-2.077, 6.231, 1.597], [0.0, 10.385, 3.195], [-4.154, 6.231, 3.195], [-4.154, 10.385, 3.195], [-4.154, 14.54, 3.195], [0.0, 2.077, 3.195], [0.0, 6.231, 3.195], [0.0, 12.462, 4.557], [-4.154, 8.308, 4.557], [-4.154, 12.462, 4.557], [0.0, 0.0, 4.557], [0.0, 4.154, 4.557], [0.0, 8.308, 4.557], [-2.063, 12.464, 5.945], [-6.222, 8.28, 5.975], [2.097, 4.148, 5.905], [2.097, 8.389, 5.896], [-2.121, 4.162, 5.913], [-2.099, 8.34, 5.958], [2.28, 6.294, 7.396], [-2.374, 6.226, 7.502], [-6.039, 10.4, 7.527], [2.012, 10.436, 7.546], [-1.942, 10.416, 7.606], [-2.171, 14.513, 7.617], [-0.017, 6.286, 8.616], [0.05, 2.116, 8.973], [-4.222, 13.935, 9.128], [-4.005, 10.337, 9.224], [-4.347, 5.968, 9.326], [0.094, 10.447, 9.371], [0.238, 4.321, 9.919], [-0.057, 8.135, 10.086], [-4.305, 8.166, 10.302], [-3.556, 11.617, 11.285], [-0.62, 1.467, 11.385], [-4.128, 14.794, 11.346], [-1.649, 4.85, 11.53], [-2.132, 8.263, 11.593], [-5.008, 5.596, 11.935], [1.575, 4.101, 12.013], [0.006, 10.789, 12.079], [-5.798, 8.992, 12.157], [0.959, 7.429, 12.23], [-2.197, 10.214, 13.041], [-3.002, 13.299, 13.066], [-3.96, 7.646, 13.124], [-5.079, 11.12, 13.154], [-1.25, 6.587, 13.166], [-7.929, 8.146, 13.176], [2.573, 5.928, 13.191], [-3.231, 4.396, 13.223], [1.672, 9.519, 13.234], [-0.518, 3.553, 13.255], [-6.138, 6.959, 14.262], [-0.493, 8.758, 14.282], [-7.192, 10.31, 14.298], [-1.26, 12.118, 14.332], [0.459, 5.402, 14.446], [-3.77, 9.586, 14.83], [2.877, 7.868, 14.935], [-2.903, 6.247, 14.967], [-4.579, 12.85, 14.983], [-2.092, 2.923, 15.06], [-1.586, 10.241, 16.006], [-7.381, 8.477, 16.023], [-0.76, 6.95, 16.043], [-2.409, 13.554, 16.053], [-4.619, 7.597, 16.063], [-5.48, 10.803, 16.071], [0.112, 3.528, 16.095], [1.175, 9.187, 16.089], [-3.817, 4.273, 16.109], [2.021, 5.914, 16.162], [-4.112, 14.842, 17.217], [-0.793, 1.517, 17.172], [-1.606, 4.901, 17.167], [-2.472, 8.261, 17.191], [-3.32, 11.528, 17.158], [1.73, 4.046, 17.846], [0.859, 7.396, 17.856], [0.008, 10.705, 17.803], [-4.946, 5.738, 17.842], [-5.796, 9.028, 17.819], [-2.959, 13.313, 18.935], [-7.953, 8.391, 18.904], [-0.468, 3.39, 18.906], [-1.325, 6.726, 18.889], [-2.16, 10.092, 18.924], [2.592, 6.068, 18.988], [1.726, 9.416, 18.956], [-3.225, 4.372, 18.958], [-4.07, 7.74, 18.965], [-4.897, 11.013, 18.965], [-6.254, 7.024, 20.049], [-7.074, 10.398, 20.042], [0.418, 5.403, 20.014], [-0.467, 8.721, 20.051], [-1.218, 12.054, 20.097], [-4.576, 12.886, 20.713], [2.904, 7.941, 20.679], [-2.083, 2.916, 20.698], [-2.93, 6.186, 20.669], [-3.764, 9.524, 20.731]]}, "structure_relaxed_in_r2scan": {"lattice_angstrom": [[4.154, 8.308, 0.0], [-8.308, 8.308, 0.0], [-4.968, -0.396, 37.503]], "species": ["Rh", "Rh", "Rh", "Rh", "Rh", "Rh", "Rh", "Rh", "Rh", "Rh", "Ge", "Ge", "Ge", "Ge", "Ge", "Ge", "Ge", "Ge", "Ge", "Ge", "Rh", "Rh", "Rh", "Rh", "Rh", "Rh", "Rh", "Rh", "Rh", "Rh", "As", "As", "As", "In", "As", "As", "In", "In", "In", "In", "In", "As", "As", "As", "As", "As", "As", "Ga", "Ga", "Ga", "Ga", "Ga", "Ga", "As", "As", "As", "As", "As", "As", "In", "In", "In", "In", "In", "In", "As", "As", "As", "As", "As", "As", "Ga", "Ga", "Ga", "Ga", "Ga", "Ga", "As", "As", "As", "As", "As", "As", "In", "In", "In", "In", "In", "In", "As", "As", "As", "As", "As", "As", "Ga", "Ga", "Ga", "Ga", "Ga", "Ga", "As", "As", "As", "As", "As", "As", "In", "In", "In", "In", "In", "In", "As", "As", "As", "As", "As", "As", "Ga", "Ga", "Ga", "Ga", "In", "Ga", "As", "As", "Ga", "As", "As", "As", "As", "Rh", "Rh", "Rh", "Rh", "Rh", "Rh", "Rh", "Rh", "Rh", "Rh", "Ge", "Ge", "Ge", "Ge", "Ge", "Ge", "Ge", "Ge", "Ge", "Ge", "Rh", "Rh", "Rh", "Rh", "Rh", "Rh", "Rh", "Rh", "Rh", "Rh", "Ge", "Ge", "Ge", "Ge", "Ge", "Ge", "Ge", "Ge", "Ge", "Ge", "Rh", "Rh", "Rh", "Rh", "Rh", "Rh", "Rh", "Rh", "Rh", "Rh", "Ge", "Ge", "Ge", "Ge", "Ge", "Ge", "Ge", "Ge", "Ge", "Ge"], "cartesian_positions_angstrom": [[-4.13, 15.615, -15.77], [-3.257, 12.322, -15.744], [-2.378, 8.925, -15.734], [-0.771, 2.263, -15.683], [-6.312, 9.62, -15.672], [-1.583, 5.595, -15.636], [-0.493, 11.238, -15.692], [0.374, 7.829, -15.644], [-5.469, 6.38, -15.668], [1.187, 4.611, -15.63], [-4.13, 10.296, -14.636], [2.511, 8.589, -14.468], [-3.245, 6.991, -14.533], [-2.51, 3.58, -14.574], [-4.947, 13.548, -14.494], [-6.743, 7.734, -13.978], [-1.603, 12.912, -14.015], [-0.718, 9.358, -13.996], [0.861, 2.768, -13.893], [0.015, 6.024, -13.827], [-3.568, 12.058, -12.868], [-2.95, 9.063, -12.819], [-0.123, 11.407, -12.89], [-1.338, 2.213, -12.765], [-5.744, 9.623, -12.835], [0.896, 8.025, -12.718], [3.652, 7.006, -12.846], [-2.277, 5.335, -12.704], [-4.874, 6.698, -12.774], [1.75, 4.728, -12.68], [-1.354, 7.545, -11.833], [-0.423, 4.121, -11.631], [0.361, 0.779, -11.815], [-2.875, 14.135, -11.171], [-4.214, 4.913, -11.244], [-4.544, 8.403, -11.096], [-2.078, 10.791, -10.922], [1.153, 9.933, -10.837], [-5.35, 11.471, -10.901], [2.008, 6.51, -10.608], [-1.997, 6.129, -9.714], [-4.165, 14.566, -8.823], [0.78, 2.094, -8.718], [-4.369, 6.244, -8.641], [-0.336, 10.375, -8.722], [-5.003, 10.436, -8.461], [0.279, 6.182, -8.54], [-0.022, 12.473, -7.314], [-4.238, 8.254, -7.221], [-4.254, 12.573, -7.302], [0.11, 0.022, -7.406], [0.132, 4.055, -7.258], [-0.023, 8.319, -7.295], [-2.127, 12.449, -5.956], [-6.274, 8.287, -5.858], [2.102, 4.187, -5.816], [2.126, 8.344, -5.998], [-2.044, 4.122, -5.978], [-2.106, 8.322, -5.932], [-2.077, 10.385, -4.323], [-2.077, 14.54, -4.323], [-6.231, 10.385, -4.323], [2.077, 6.231, -4.323], [2.077, 10.385, -4.323], [-2.077, 6.231, -4.323], [0.0, 10.385, -2.726], [-4.154, 6.231, -2.726], [-4.154, 10.385, -2.726], [-4.154, 14.54, -2.726], [0.0, 2.077, -2.726], [0.0, 6.231, -2.726], [0.0, 12.462, -1.363], [-4.154, 8.308, -1.363], [-4.154, 12.462, -1.363], [0.0, 0.0, -1.363], [0.0, 4.154, -1.363], [0.0, 8.308, -1.363], [-2.077, 12.462, 0.0], [-6.231, 8.308, 0.0], [2.077, 4.154, 0.0], [2.077, 8.308, 0.0], [-2.077, 4.154, 0.0], [-2.077, 8.308, 0.0], [-2.077, 10.385, 1.597], [-2.077, 14.54, 1.597], [-6.231, 10.385, 1.597], [2.077, 6.231, 1.597], [2.077, 10.385, 1.597], [-2.077, 6.231, 1.597], [0.0, 10.385, 3.195], [-4.154, 6.231, 3.195], [-4.154, 10.385, 3.195], [-4.154, 14.54, 3.195], [0.0, 2.077, 3.195], [0.0, 6.231, 3.195], [0.0, 12.462, 4.557], [-4.154, 8.308, 4.557], [-4.154, 12.462, 4.557], [0.0, 0.0, 4.557], [0.0, 4.154, 4.557], [0.0, 8.308, 4.557], [-2.062, 12.473, 5.939], [-6.22, 8.281, 5.959], [2.091, 4.162, 5.89], [2.09, 8.411, 5.878], [-2.117, 4.159, 5.903], [-2.099, 8.334, 5.953], [2.26, 6.319, 7.372], [-2.382, 6.214, 7.498], [-6.049, 10.405, 7.502], [2.037, 10.442, 7.556], [-1.94, 10.41, 7.594], [-2.195, 14.524, 7.622], [-0.027, 6.292, 8.611], [0.076, 2.134, 8.975], [-4.261, 13.962, 9.103], [-4.016, 10.416, 9.203], [-4.357, 6.019, 9.328], [0.092, 10.463, 9.347], [0.312, 4.337, 9.93], [-0.065, 8.161, 10.066], [-4.348, 8.241, 10.25], [-3.516, 11.591, 11.342], [-0.615, 1.46, 11.388], [-4.151, 14.802, 11.332], [-1.66, 4.82, 11.512], [-2.147, 8.256, 11.59], [-5.028, 5.561, 11.888], [1.585, 4.084, 12.025], [0.042, 10.76, 12.148], [-5.776, 8.973, 12.169], [0.929, 7.407, 12.208], [-2.164, 10.19, 13.078], [-2.986, 13.337, 13.056], [-3.953, 7.596, 13.176], [-5.064, 11.101, 13.181], [-1.26, 6.588, 13.154], [-7.897, 8.146, 13.174], [2.584, 5.943, 13.185], [-3.266, 4.445, 13.226], [1.694, 9.456, 13.259], [-0.537, 3.508, 13.244], [-6.132, 6.958, 14.275], [-0.481, 8.745, 14.324], [-7.188, 10.289, 14.329], [-1.268, 12.143, 14.324], [0.483, 5.382, 14.402], [-3.775, 9.569, 14.862], [2.898, 7.846, 14.94], [-2.869, 6.239, 15.005], [-4.585, 12.853, 14.976], [-2.104, 2.905, 15.061], [-1.615, 10.313, 16.009], [-7.369, 8.423, 16.048], [-0.726, 6.898, 16.044], [-2.419, 13.549, 16.058], [-4.6, 7.572, 16.081], [-5.484, 10.807, 16.097], [0.086, 3.545, 16.093], [1.186, 9.163, 16.114], [-3.811, 4.276, 16.11], [2.022, 5.89, 16.185], [-4.137, 14.814, 17.234], [-0.767, 1.511, 17.162], [-1.617, 4.894, 17.192], [-2.442, 8.26, 17.144], [-3.347, 11.542, 17.191], [1.709, 4.045, 17.855], [0.873, 7.392, 17.878], [0.012, 10.707, 17.8], [-4.966, 5.725, 17.858], [-5.771, 9.017, 17.836], [-2.963, 13.314, 18.949], [-7.926, 8.361, 18.911], [-0.452, 3.381, 18.912], [-1.31, 6.743, 18.884], [-2.157, 10.049, 18.908], [2.583, 6.048, 19.024], [1.741, 9.43, 18.966], [-3.245, 4.384, 18.975], [-4.059, 7.704, 18.967], [-4.923, 11.023, 18.987], [-6.225, 7.011, 20.07], [-7.084, 10.37, 20.05], [0.398, 5.418, 20.037], [-0.425, 8.744, 20.037], [-1.243, 12.016, 20.094], [-4.582, 12.872, 20.752], [2.917, 7.953, 20.685], [-2.08, 2.917, 20.696], [-2.888, 6.181, 20.683], [-3.746, 9.487, 20.732]]}}], "notes_on_the_results": {"notes": ["at electron barriers under 0.17 eV the Fermi level is inside r²SCAN's own conduction band, whose electrons may hold the barrier up", "the search could add or remove atoms at the chemical potentials given, as if from a reservoir, and the interface energy includes what that gained; had the two crystals been their only source, with pure elements left over or the alloy's proportions shifted, the same cells would give 1.37 J/m², or less if those elements reacted in turn", "the learned potential has this contact's own cell up to 4% from r²SCAN's, so its choice of cells, and the strain energy that the interface energy rests on, are less sure", "along (001) this ordered alloy is a stack of pure planes, and the search tried only three of each face's four endings, so which parent compound's layer meets the contact, and a surplus of up to a plane, may come from that limit or from only a slight preference", "the calculated gap is 0.2 to 0.4 eV narrower than the measured one"]}, "run_times": ["structure search with the learned potential PET-MAD, 4 runs (149 to 214 atoms): 744 to 1,114 s each on 16 vCPUs (AMD EPYC, Intel Xeon).", "r²SCAN relaxation in our DFT code, 2 runs (149 to 156 atoms): 223 to 323 s each on 16 vCPUs (AMD EPYC).", "r²SCAN single point in our DFT code (156 atoms): 380 s on 60 vCPUs (AMD EPYC).", "r²SCAN single point in our DFT code, 3 runs (149 to 214 atoms): 138 to 331 s each on 60 vCPUs (AMD EPYC, Intel Xeon).", "r²SCAN relaxation in our DFT code, 2 runs (192 to 214 atoms): 212 to 439 s each on 60 vCPUs (AMD EPYC, Intel Xeon)."]}